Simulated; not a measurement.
{"formula": "FeTe2O5Br", "space_group": "P2_1/c", "property": "relaxed structure and ground state", "method": {"name": "r²SCAN+rVV10", "program": "dft", "spin_orbit_shift_from": {"band gap": "r²SCAN+rVV10+SOC", "formation energy": "r²SCAN+rVV10+SOC"}, "in_general": "The crystal is relaxed with density functional theory in a plane-wave PAW code, using r²SCAN+rVV10, with spin. That is r²SCAN, a meta-GGA functional, with the nonlocal rVV10 term for dispersion forces. DFT starts from a learned potential's guess (PET-MAD or PET-OMat) where that lies near the starting structure, and from the starting structure too where the guess goes far. A few collinear magnetic orders are tried wherever a moment survives, and the relaxation keeps the starting symmetry unless such an order lowers it. All this is at 0 K, for perfectly ordered crystals, without zero-point energy, spin–orbit coupling or a Hubbard U."}, "values": {"volume_Å3_per_atom": 16.55, "density_g_per_cm3": 5.25, "formation_energy_eV_per_atom": -1.191, "cohesive_energy_eV_per_atom": 4.04, "band_gap_eV": 1.71, "least_direct_gap_eV": 1.71, "formation_energy_with_spin_orbit_eV_per_atom": -1.178, "band_gap_with_spin_orbit_eV": 1.67, "magnetic_order": "antiferromagnetic", "net_spin_moment_μB_per_formula_unit": 0.0, "largest_atomic_spin_moment_μB": 3.83}, "structure": {"cell": {"a": 13.375, "b": 6.589, "c": 14.234, "beta": 108.22}, "sites": [["Fe", "4e", 0.0633, 0.2066, 0.1447], ["Fe", "4e", 0.1173, 0.0026, 0.4743], ["Te", "4e", 0.1092, 0.6904, 0.2144], ["Te", "4e", 0.1964, 0.518, 0.5206], ["Te", "4e", 0.2826, 0.2132, 0.3601], ["Te", "4e", 0.3617, 0.0339, 0.6402], ["Br", "4e", 0.3837, 0.6405, 0.7774], ["Br", "4e", 0.4327, 0.7205, 0.0408], ["O", "4e", 0.0136, 0.2453, 0.2549], ["O", "4e", 0.037, 0.5125, 0.1044], ["O", "4e", 0.0886, 0.703, 0.4476], ["O", "4e", 0.0977, 0.5761, 0.6353], ["O", "4e", 0.1107, 0.2149, 0.0182], ["O", "4e", 0.1883, 0.0169, 0.3779], ["O", "4e", 0.2122, 0.2276, 0.7248], ["O", "4e", 0.2101, 0.0511, 0.892], ["O", "4e", 0.2276, 0.5894, 0.0919], ["O", "4e", 0.3343, 0.2376, 0.5456]], "relaxed_in": "r²SCAN+rVV10", "starting_structure": "a measured one from the Crystallography Open Database", "before_relaxation": {"space_group": "P2_1/c", "cell": {"a": 13.396, "b": 6.597, "c": 14.29, "beta": 108.12}, "sites": [["Fe", "4e", 0.0621, 0.2052, 0.1437], ["Fe", "4e", 0.1178, 0.0015, 0.4757], ["Te", "4e", 0.1083, 0.6904, 0.2137], ["Te", "4e", 0.197, 0.5167, 0.5191], ["Te", "4e", 0.2802, 0.2119, 0.3582], ["Te", "4e", 0.3624, 0.0342, 0.6384], ["Br", "4e", 0.3824, 0.6451, 0.7782], ["Br", "4e", 0.4348, 0.7174, 0.0434], ["O", "4e", 0.0119, 0.2437, 0.2538], ["O", "4e", 0.037, 0.5127, 0.1031], ["O", "4e", 0.089, 0.7015, 0.4479], ["O", "4e", 0.0973, 0.5774, 0.6362], ["O", "4e", 0.111, 0.2134, 0.0186], ["O", "4e", 0.1872, 0.0172, 0.3778], ["O", "4e", 0.2097, 0.2294, 0.7245], ["O", "4e", 0.2108, 0.0527, 0.8921], ["O", "4e", 0.2281, 0.5882, 0.0908], ["O", "4e", 0.3348, 0.2381, 0.545]]}}, "measured": ["Measured at 291 K: a = 13.396 Å, b = 6.597 Å, c = 14.290 Å and β = 108.12° (Becker et al., Journal of the American Chemical Society, 2006; COD 4101394). The relaxed volume is 0.7% smaller. In the measured cell, the relaxed fractional coordinates put every atom within 0.05 Å of its measured place."], "notes_on_the_results": {"notes": ["Relaxed FeTe₂O₅Br: space group P2_1/c, 72 atoms in the primitive cell, 16.55 Å³ per atom, 5.25 g/cm³", "Neighbours: Fe1 has 6 O at 1.90 to 2.09 Å [FeO₆ octahedron, uneven bonds, angles 78 to 110°]. Fe2 has 6 O (5 at 1.90 to 2.02 and 1 at 2.42 Å) [FeO₆ octahedron, uneven bonds, angles 74 to 105°]. Te1 has 3 O (1 at 1.86, 1 at 1.88 and 1 at 1.95 Å) [TeO₃ trigonal pyramid]. Te2 has 4 O (3 at 1.91 to 1.95 and 1 at 2.43 Å) [TeO₃ trigonal pyramid]. Te3 has 3 O (1 at 1.88, 1 at 1.90 and 1 at 1.96 Å) and 1 Br at 3.10 Å [TeO₃ trigonal pyramid]. Te4 has 2 O at 1.85 and 1.89 Å (96° apart) and 3 Br (1 at 2.56, 1 at 3.20 and 1 at 3.31 Å) [TeO₂Br trigonal pyramid]. Br1 has 3 Te (1 at 3.10, 1 at 3.20 and 1 at 3.31 Å). Br2 has 1 Te at 2.56 Å. O1, O6, O7 and O9 have 1 Te at 1.86 to 1.90 Å and 1 Fe at 1.90 to 2.01 Å (Te–O–Fe 124 to 137°). O2 has 1 Te at 1.95 Å and 3 Fe (1 at 2.02, 1 at 2.09 and 1 at 2.42 Å). O3 and O5 have 1 Te at 1.91 to 1.93 Å and 2 Fe at 1.97 to 2.09 Å. O4 has 2 Te at 1.88 and 2.43 Å and 1 Fe at 1.93 Å. O8 has 2 Te at 1.95 and 1.96 Å (127° apart). O10 has 1 Te at 1.85 Å. The shortest Fe–Fe distance is 3.15 Å.", "Formation energy: −1.191 eV per atom, from ferromagnetic bcc Fe (space group Im-3m), trigonal Te (space group P3_121), solid Br₂ (space group Cmce) and O₂ molecules.", "Magnetism: antiferromagnetic, with no net moment. Spins are opposed in all of the Fe1–Fe2 pairs at 3.15 Å and in all at 3.34 Å. The moments within atomic spheres, whose radii are about 0.4 of each atom's shortest bond and so grow with it, are Fe1 ±3.83, Fe2 ±3.80, O1 ±0.14, O2 ±0.04, O4 ±0.10, O6 ±0.16, O7 ±0.09, O9 ±0.11 μB.", "This is the lowest state found from 55 collinear starts. On the structure relaxed from parallel spins, rougher runs with fewer k-points give the states these energies in meV per Fe, by the share of pairs that are opposed: this order (all of Fe1–Fe2 at 3.13 Å, half at 4.72 Å and none of Fe2–Fe2 at 10.05 Å), −26; all of Fe1–Fe2 at 3.13 Å, all at 4.72 Å and all of Fe2–Fe2 at 10.05 Å, −23; all of Fe1–Fe2 at 3.13 Å, all at 4.72 Å and none of Fe2–Fe2 at 10.05 Å, −23; parallel, 0. With each relaxed and with the full k-points, this state lies 28 meV per Fe below parallel spins. The list leaves out further states, from −22 up.", "Band gap (r²SCAN+rVV10): 1.71 eV, direct. That is in the zone of the magnetic cell, which is twice as large as the crystal's primitive cell and folds its bands.", "Band gap in r²SCAN+rVV10, with spin–orbit coupling: 1.67 eV, against 1.71 eV without it.", "Spin moments in μB with the coupling (and without it, on the same k-mesh), given without their signs, and started from the ground state's own along c: Fe 3.81 (3.82), O 0.00 to 0.16 (0.00 to 0.16). Orbital moments aren't counted.", "In r²SCAN+rVV10 the coupling raises the formation energy by 0.013 eV per atom, to −1.178."]}, "run_times": {"this_calculation": ["The learned potential PET-OMat, first guess at the structure, which DFT may not use (72 atoms): 17 s on 4 vCPUs (AMD EPYC).", "r²SCAN+rVV10 single point, 58 runs: from 13 s (72 atoms, 9 k-points, light settings) to 2.2 min (144 atoms, 4 k-points, spin-polarised) on 16 vCPUs, summing to 46 min.", "r²SCAN+rVV10 relaxation, 5 runs (spin-polarised): from 2.2 min (72 atoms, 12 k-points, 11 steps) to 10 min (144 atoms, 6 k-points, 10 steps) on 16 vCPUs, summing to 23 min.", "r²SCAN+rVV10 single point with band energies, 3 runs (144 atoms, 3×3×3 k-mesh, spin-polarised): from 6.0 min (bands at 8 k-points) to 16 min (bands at 27 k-points) on 16 vCPUs (AMD EPYC), summing to 31 min.", "r²SCAN+rVV10+SOC single point with band energies (144 atoms, 4 k-points, bands at 10 k-points): 3.0 h on 32 vCPUs (Intel Xeon).", "Together these used 122 vCPU-hours."]}}